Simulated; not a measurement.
{"formula": "Zr2Ni9Ge", "space_group": "P4/mmm", "property": "relaxed structure and formation energy", "method": {"name": "r²SCAN", "program": "dft", "known_error": "On alloys and other crystals with few anions or none in our tests, it missed measured formation enthalpies by 0.05 eV per atom and volumes by 1.5% on average. Its competing phases and elements may have used any of our builds. Put on one zero, their energies agreed within 0.13 meV per atom in nine of ten, but about one magnetic run in fifty ended in another state."}, "notes": ["A learned potential took the relaxation's first steps, and DFT finished it. No distortion of lower symmetry was looked for, except any that an order of spins or orbitals brings, so the crystal may be unstable against one.", "The hull is built from a list of measured and predicted phases of these elements, in the same method. Most of those were relaxed by a learned potential and then loosely by DFT, which in a few left the potential's cell as it was.", "In our tests the cohesive energies of 22 transition metals missed by 0.4 eV per atom on average, and a compound carries its elements' errors in proportion.", "The states at the Fermi level are averaged over about 0.1 eV.", "A label such as Ni1 counts that element's sites, in the structure's order.", "The formation energy is relative to ω-Zr (lower in r²SCAN than its usual form), ferromagnetic fcc Ni and diamond Ge.", "Our list of phases has no other structure of this formula, so none was compared."], "structure": {"cell": {"a": 3.68, "c": 10.82}, "sites": [["Zr", "2g", 0, 0, 0.327], ["Ni", "1c", 0.5, 0.5, 0], ["Ni", "2e", 0, 0.5, 0.5], ["Ni", "2h", 0.5, 0.5, 0.3256], ["Ni", "4i", 0, 0.5, 0.1533], ["Ge", "1a", 0, 0, 0]], "relaxed_in": "r²SCAN", "before_relaxation": {"source": "a calculated one from the Alexandria database", "space_group": "P4/mmm", "cell": {"a": 3.725, "c": 10.942}, "sites": [["Zr", "2g", 0, 0, 0.3269], ["Ni", "1c", 0.5, 0.5, 0], ["Ni", "2e", 0, 0.5, 0.5], ["Ni", "2h", 0.5, 0.5, 0.326], ["Ni", "4i", 0, 0.5, 0.1538], ["Ge", "1a", 0, 0, 0]]}}, "values": {"formation_energy_eV_per_atom": -0.35, "energy_above_hull_meV_per_atom": 32, "cohesive_energy_eV_per_atom": 5.11, "band_gap_eV": 0.0, "states_at_fermi_level_per_eV_per_atom": 0.16, "unenhanced_sommerfeld_coefficient_mJ_per_K2_per_mol_of_atoms": 0.38, "density_g_per_cm3": 8.87, "volume_Å3_per_atom": 12.21, "magnetic_order": "none", "dimensions_of_bonding": 3, "is_polar": false, "nearest_neighbours_Å": {"Ni–Ge": 2.48, "Ni–Ni": 2.48, "Zr–Ni": 2.6}, "neighbours": {"Zr": "12 Ni (4 at 2.60, 4 at 2.62 and 4 at 2.63 Å) [cuboctahedron]", "Ni1": "8 Ni at 2.48 Å and 4 Ge at 2.60 Å [cuboctahedron]", "Ni2": "8 Ni (4 at 2.60 and 4 at 2.64 Å) and 4 Zr at 2.62 Å [cuboctahedron]", "Ni3": "4 Zr at 2.60 Å and 8 Ni (4 at 2.62 and 4 at 2.64 Å) [cuboctahedron]", "Ni4": "8 Ni (2 at 2.48, 4 at 2.60 and 2 at 2.62 Å), 2 Ge at 2.48 Å and 2 Zr at 2.63 Å [cuboctahedron]", "Ge": "12 Ni (8 at 2.48 and 4 at 2.60 Å) [cuboctahedron]"}, "shortest_distances_of_other_pairs_Å": {"Zr–Ge": 3.54, "Zr–Zr": 3.68, "Ge–Ge": 3.68}, "lowest_mixture_of_other_formulas": [{"formula": "Zr2Ni7", "space_group": "C2/m", "share_of_atoms": 0.663, "formation_energy_eV_per_atom": -0.402, "structure_is_from": "the Materials Project"}, {"formula": "Ni3Ge", "space_group": "Pm-3m", "share_of_atoms": 0.244, "formation_energy_eV_per_atom": -0.244, "structure_is_from": "the Materials Project"}, {"formula": "Zr6Ni16Ge7", "space_group": "Fm-3m", "share_of_atoms": 0.093, "formation_energy_eV_per_atom": -0.603, "structure_is_from": "the Materials Project"}], "energy_above_that_mixture_meV_per_atom": 32}, "notes_on_the_results": {"notes": ["The relaxed crystal is itself among the listed phases, one from Alexandria.", "No lower state came from starting with parallel or opposed spins."]}, "run_times": {"relaxation_and_ground_state": ["The learned potential PET-OMat, first guess at the structure, which DFT may not use (12 atoms): 6 s on 4 vCPUs (Intel Xeon).", "r²SCAN single point, 6 runs (12 atoms): from 16 s (256 k-points, light settings) to 37 s (256 k-points, spin-polarised, light settings) on 4 vCPUs (Intel Xeon), summing to 2.4 min.", "r²SCAN single point, 4 runs (24 atoms, 128 k-points, spin-polarised, light settings): 10 to 30 s each on 16 vCPUs, summing to 69 s.", "r²SCAN relaxation (12 atoms, 256 k-points, 6 steps): 11 s on 16 vCPUs (Intel Xeon).", "r²SCAN single point with band energies (12 atoms, 324 k-points, bands at 156 k-points): 13 s on 16 vCPUs (Intel Xeon).", "Together these used 35 vCPU-minutes."]}}